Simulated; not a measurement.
{"formula": "Pb2ThCl8", "space_group": "Cm", "property": "effective masses", "method": {"name": "r²SCAN+rVV10 without spin–orbit coupling or phonons, as the bare bands' conductivity masses, averaged over each edge's carriers at 300 K", "program": "The DFT code and BoltzTraP2 26.3.1", "known_error": "We have no test on the bands of thorium, whose masses depend strongly on the functional."}, "notes": ["A carrier's mass is the harmonic mean over directions.", "The distance to the next band is the least at one k-point, among the states within 0.1 eV of the edge.", "In reality an actinide's 5f bands are much changed by spin–orbit coupling and by correlation, which are left out, so the figures for any edge that is made of them are only a rough guide.", "Coordinates of k are in the reciprocal axes of the conventional cell.", "The remaining notes are on the crystal's structure and ground state.", "Without spin–orbit coupling, the gap in r²SCAN+rVV10 of a halide of Tl or Pb is typically about 10% too narrow.", "With spin–orbit coupling a gap in r²SCAN+rVV10 is usually too narrow, so it needn't be nearer the real one than the gap without."], "values": {"electron_mass_mₑ": 1.1, "electron_masses_by_direction_mₑ": {"along b": 0.79, "at 18° from the normal to the bc plane": 0.93, "at 18° from c": 2.9}, "electron_density_of_states_mass_mₑ": 1.8, "effective_density_of_conduction_states_at_300_K_per_cm3": 6.1e+19, "conduction_bottom_at": "near k = (0.37, 0.01, 0.11)", "distance_to_the_next_conduction_band_eV": 0.45, "hole_mass_mₑ": 1.3, "hole_masses_by_direction_mₑ": {"along b": 0.59, "at 12° from [101]": 2.1, "at 9° from [10−1]": 8.8}, "hole_density_of_states_mass_mₑ": 3.3, "effective_density_of_valence_states_at_300_K_per_cm3": 1.5e+20, "valence_top_at": "near k = (0.65, 0, −0.05)", "distance_to_the_next_valence_band_eV": 0.29}, "structure": {"cell": {"a": 8.482, "b": 12.889, "c": 6.088, "beta": 117.36}, "sites": [["Pb", "4b", 0, 0.1856, 0], ["Th", "2a", 0.4975, 0, 0.7489], ["Cl", "2a", 0.1629, 0, 0.3263], ["Cl", "2a", 0.8174, 0, 0.7046], ["Cl", "4b", 0.2286, 0.3725, 0.1486], ["Cl", "4b", 0.2885, 0.1259, 0.8912], ["Cl", "4b", 0.4925, 0.1886, 0.5365]], "relaxed_in": "r²SCAN+rVV10", "starting_structure": "a calculated one from the Alexandria database"}, "ground_state": {"method": "r²SCAN+rVV10", "program": "dft", "energy_above_hull_meV_per_atom": 40, "magnetic_order": "none"}, "run_times": {"this_property": ["r²SCAN+rVV10 single point with band energies, 5 runs (11 atoms, 36 k-points): from 7 s (bands at 63 k-points) to 35 s (bands at 276 k-points) on 16 vCPUs, summing to 1.9 min.", "r²SCAN+rVV10 single point with band energies (11 atoms, 36 k-points, bands at 2 k-points): 13 s on 4 vCPUs (Intel Xeon).", "BoltzTraP2, band interpolation and Boltzmann transport (11 atoms, 5 bands, 547 irreducible k-points): 6 s on 4 vCPUs (AMD EPYC).", "Together these used 31 vCPU-minutes."]}}